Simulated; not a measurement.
{"formula": "KScS2", "space_group": "R-3m", "property": "dielectric response", "method": {"name": "r²SCAN perturbation theory, at 0 K", "program": "dft", "known_error": "In our tests against measurements, in r²SCAN, electronic permittivities over 5, in transition metals' compounds, were typically 16% too high (12 crystals), and static ones under 20 in those compounds were 13% off (10, mostly measured at room temperature)."}, "notes": ["The indices and the reflectance, at normal incidence, hold well below the gap and above the vibrations, and the polarisability is by Clausius and Mossotti's relation. A single permittivity is a mean over directions, and the single index and the reflectance follow from the mean electronic permittivity. The principal indices are listed lowest first, and the birefringence is their spread.", "Tensors have x along a and y in the plane of a and b, and a Born tensor is that of the atom at its site's listed position, with a row for each direction of the field.", "The listed frequencies are harmonic, at Γ and transverse, with each degenerate set given once. Stability away from Γ wasn't calculated.", "The remaining notes are on the crystal's structure and ground state.", "The gap in r²SCAN is typically 20 to 30% too narrow, by our tests."], "caution": "Some of these results are doubtful; see the notes after them.", "values": {"static_permittivity": 13.0, "electronic_permittivity": 5.11, "ionic_permittivity": 7.9, "refractive_index": 2.26, "principal_refractive_indices": [2.01, 2.377, 2.377], "birefringence": 0.367, "reflectance_below_the_gap": 0.15, "electronic_polarisability_Å3_per_formula_unit": 12.7, "static_permittivity_tensor": [[15.9, 0, 0], [0, 15.9, 0], [0, 0, 7.23]], "electronic_permittivity_tensor": [[5.65, 0, 0], [0, 5.65, 0], [0, 0, 4.04]], "born_charges_e": [{"site": "K", "mean": 1.26, "tensor": [[0.99, 0, 0], [0, 0.99, 0], [0, 0, 1.8]]}, {"site": "Sc", "mean": 3.44, "tensor": [[4.36, 0, 0], [0, 4.36, 0], [0, 0, 1.6]]}, {"site": "S", "mean": -2.35, "tensor": [[-2.67, 0, 0], [0, -2.67, 0], [0, 0, -1.7]]}], "infrared_active_frequencies_cm-1": [119, 182, 216, 336], "permittivity_that_each_adds": [0.0, 0.79, 6.83, 0.27], "other_optical_frequencies_cm-1": [215, 296], "highest_polar_longitudinal_frequency_cm-1": 375}, "structure": {"cell": {"a": 3.827, "c": 21.758}, "sites": [["K", "3a", 0, 0, 0], ["Sc", "3b", 0, 0, 0.5], ["S", "6c", 0, 0, 0.231]], "relaxed_in": "r²SCAN", "starting_structure": "a measured one from the Crystallography Open Database"}, "ground_state": {"method": "r²SCAN", "program": "dft", "energy_above_hull_meV_per_atom": 0, "magnetic_order": "none"}, "notes_on_the_results": {"notes": ["The k-mesh may be coarse for the vibrations. It wasn't refined further, since a small error in their forces would change the static permittivity by under 4%.", "Of the 7.90 that the ions add to the mean permittivity, 6.83 comes from the vibration at 216 cm⁻¹ (kinetic energy 50% S and 48% Sc) and 0.79 from that at 182 cm⁻¹ (73% K and 22% S). The polar vibrations' mean frequency, weighted by what each adds and taken over inverse squares, is 214 cm⁻¹.", "The lowest optical vibration's kinetic energy is 71% K and 22% Sc, and the highest one's 64% Sc and 35% S.", "The structure's symmetry forbids piezoelectricity."]}, "run_times": {"this_property": ["r²SCAN DFPT Γ-point phonons, permittivity and Born charges with their ground state (4 atoms, 196 k-points, further k-points of its own for the field's response): 17 s on 4 vCPUs (AMD EPYC)."]}}